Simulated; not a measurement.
{"formula": "TmMn2", "space_group": "P6_3/mmc", "property": "optical response and colour of a metal", "method": {"name": "r²SCAN", "program": "our DFT code", "known_error": "In our tests on 21 metals, its reflectance near 633 nm missed the measured one by 4 percentage points in the median, but by 19 to 28 in copper, TiN and AuAl₂, and in an earlier test by 38 in VN."}, "notes": ["The spectrum is that of independent particles, without local fields or spin–orbit coupling. The free electrons' damping isn't calculated, but taken as 0.1 eV. The transitions between bands are smeared by 0.1 eV, and their lifetimes, which would smooth peaks and dips, are left out.", "A reflectance is a flat surface's at normal incidence, and the colour is that of its mirror reflection in daylight. They and ε are means over polarisations. The film is free-standing and has that mean ε, and the sunlight is AM1.5G. The sphere is far smaller than the wavelength, and a value for a range is a mean over photon energy.", "These are the figures of the magnetic order that is given, and can change much with that order. The plasma energy and colour can be far off if the moments are false. Its magnetic order, with its orbitals, has less symmetry than the structure, and so adds to any difference between polarisations. Domains, or warmth, would average that part out. The 4f electrons of Tm are held in the core, so every transition from or to them is missing.", "The lowest plasmon is taken as the first energy at which ε₁ rises through zero with an ε₂ under 2, or under 5 if that zero is sharp. The strongest peak of energy loss can lie far higher. Over 8 eV ε₁ often grazes zero, so the plasmon can be many eV wide, and another zero could have counted. Its energy hasn't been tested against measurement.", "The remaining notes are on the crystal's structure and ground state.", "A real form can lie above another if it is made at high pressure or temperature. DFT can also misrank two forms, as r²SCAN puts rutile above anatase, and hcp Co above bcc.", "Tm is calculated as trivalent, with its 4f electrons held in the core, so their moment and levels are left out. Its PAW file is pslibrary's, regenerated with an added f projector that was set by agreement with VASP.", "r²SCAN can give a metal moments that are too large, or that the real one lacks, and can choose the wrong order.", "r²SCAN's large moments on Mn made several metals' volumes over 5% too large in our tests."], "caution": "The crystal's structure or ground state is in some doubt; see the notes after the results.", "structure": {"cell": {"a": 5.459, "c": 8.935}, "sites": [["Tm", "4f", "1/3", "2/3", 0.0622], ["Mn", "2a", 0, 0, 0], ["Mn", "6h", 0.832, 0.664, 0.25]], "relaxed_in": "r²SCAN", "starting_structure": "a measured one from the Crystallography Open Database"}, "values": {"unscreened_plasma_energy_of_free_electrons_eV": 1.06, "least_unscreened_plasma_energy_over_polarisations_eV": 0.96, "polarisation_of_plasmon_and_onset": "across c", "lowest_plasmon_eV": 14.3, "interband_onset_eV": null, "reflectance_percent": {"450 nm": 47, "550 nm": 48, "633 nm": 53, "650 nm": 53}, "permittivity_at_633_nm": {"ε1": -1.4, "ε2": 17}, "interband_ε2": {"0.5 eV": 48, "0.75 eV": 39, "1 eV": 34, "1.25 eV": 31, "1.5 eV": 25, "2 eV": 17, "3 eV": 11, "5 eV": 6.1}, "plasmonic_quality_−ε1/ε2_at_633_nm": 0.08, "colour_CIELAB": {"L*": 76, "a*": 2, "b*": 3, "C*": 4}, "sunlight_absorbed_by_an_opaque_piece_percent": 46, "daylight_through_a_10_nm_film_percent": 30, "width_of_hyperbolic_range_eV": 0.0, "absorption_of_a_small_sphere_in_water_um2_per_um3": {"400 to 700 nm": 19, "700 to 1350 nm": 5.3}, "mean_interband_ε2_from_800_to_2500_nm": 34}, "ground_state": {"method": "r²SCAN", "program": "our DFT code", "energy_above_hull_meV_per_atom": 10, "magnetic_order_without_4f_moments": "antiferromagnetic"}, "notes_on_the_results": {"notes": ["The free electrons' plasma energy is 1.06 eV (1.1 across c and 1.0 along c). The plasmon is given for light polarised across c, where the crystal conducts best. That polarisation's ε₁ first rises through zero at 7.51 eV, but with an ε₂ of 4.1 that is too damped to count as a plasmon. With such a loss a zero counts only if its width is under a fifth of its energy, and this one's width is more than that energy. The lowest zero that is sharp, or has little loss, is the plasmon at 14.30 eV.", "For light polarised across c, the ε₂ of the transitions between bands is already over 1 at 0.3 eV, the lowest energy that is looked at, so no onset is given. A clear window, in which it stays under 1 just above the plasmon, is looked for only where the plasmon lies under 5 eV.", "At 633 nm, depending on the polarisation, it reflects 53% across c and 54% along c, a contrast of 2 points by the unrounded values.", "The absorption of a small sphere of it in water has no strong, clear peak between 0.5 and 5 eV, but rises to 75 μm² per μm³ by 5 eV. The sphere's plasmon needs ε₁ near −3.5 and a small ε₂.", "From 6.90 eV to 7.65 eV, ε₁ is negative for one polarisation and positive for another, and that is the widest of several such stretches. But to count as hyperbolic it has to be larger in size than ε₂ in both, and no such range is 0.05 eV wide. Within that stretch it comes nearest at 7.16 eV, where ε is −0.39 + 4.2i across c and 0.47 + 3.8i along c.", "The remaining notes are on the crystal's structure and ground state.", "Its volume ends 13% larger than in the measured structure from which it began, which is beyond the usual error.", "The crystal lies 10 meV per atom above another structure of this formula, one built by analogy with a form of TmFe₂, in space group Fd-3m.", "A non-collinear magnetic order, of which none was calculated, is likely to be lower.", "In its magnetic order, a distortion strains the crystal by up to 0.5% and shifts atoms by up to 0.10 Å, which is averaged out in the structure that is given."]}, "run_times": {"this_property": ["Our DFT code, r²SCAN single point with independent-particle optics (24 atoms, 300 k-points, 253 empty bands, spin-polarised): 4.0 h on 16 vCPUs (AMD EPYC)."]}}